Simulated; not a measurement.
{"series": "S in place of the N on the dangling bonds in a stack of SiO₂ on the polar faces of GaN", "what_changes": "the site", "about": "These values are gathered from the members' own records, and the series may have further members that aren't given here. A pair of members is compared in the methods that have both. The methods disagree on it if two put it in opposite orders, each by more than any stated margin, and it's otherwise too close to tell if one is within that margin. Signs are counted likewise. A percentage is null where the mean size is within the margin. Agreement between methods doesn't show that they're right.", "quantities": [{"quantity": "the energy that passivation takes up, in eV, with atoms exchanged with their elements and the Fermi level at mid-gap in GaN", "methods_and_checks": ["Plane-wave PAW DFT, with waves that fade out about a cutoff of 510 eV and end at 561, the one k-point (¼, ¼, ¼) and 0.01 eV of Gaussian smearing. The meta-GGA r²SCAN and the screened hybrid HSE06 each relaxed all the atoms, at a fixed lattice. The learned potential PET-MAD proposed the forms. Each defect is in its lowest held charge, and a group such as OH is whole unless a note says otherwise. A layer's band edges are calculated apart, in the same functional on a k-mesh, and lined up by the potential at its inner atoms. They are the bulk material's, and lack a thin layer's confinement, though a monolayer's are those of the lone sheet. A crystal's have r²SCAN's shift from spin–orbit coupling, which nothing else has, and a glass's lie in the tails of its bands. Against 10 measured activation energies of H₂'s reaction with dangling bonds and of the H's loss, with zero-point terms, HSE06 was 0.35 eV off on average (16% of their size). That missed our marks, but beat predicting no change between like cases. The others' mean misses were: HISS 0.36 eV (17%), r²SCAN 0.39 eV (18%). At the Si and Ge of a channel, its barriers counted from H₂ in the gas were on average 0.33 eV too low (21%), and its energies to free an H atom 0.48 eV too high (18%). Some of the measured barriers count from H₂ dissolved in the oxide, which could move that first error by 0.1 eV (6%) either way. Those are all in Si, SiGe, SiC or SiO₂, and no other material's, passivant's or step's energy was checked. r²SCAN's anharmonic X–H stretches were on average 2.6% from 12 measured ones, some of them on free surfaces. That failed our check, as it did no better between like cases than predicting no change. Against 10 measured levels of dangling bonds at Si and SiC under SiO₂, HSE06 was 0.58 eV off on average (28% of the gap). That failed our check, as it did no better between like cases than predicting no change. On Si its +1/0 levels were on average 0.31 eV too low (28%), and its 0/−1 levels 0.13 eV too high (12%). On SiC those of a C adatom over a second-layer C, which may not be the measured centre, were 2.01 eV too high (62%). On the hollow site, which was tried afterwards, its +1/0 level was 0.43 eV too low (13%), and its 0/−1 level 0.92 eV too high (28%). Against 46 measured levels of main-group defects in bulk crystals, placed in the middle of such stacks' channels, HSE06 gave a value for 43, and was 0.13 eV off on average (7% of the gap). That missed our marks, but beat predicting no change between like cases. Against 24 measured levels of transition metals placed likewise, HSE06 was 0.18 eV off on average (13% of the gap). That passed our check. Against 9 measured levels in insulators, which are less surely assigned, HSE06 gave a value for 7, and was 0.54 eV off on average (8% of the insulator's calculated gap), mostly too low. That missed our marks, but beat predicting no change between like cases. Against 36 measured valence offsets at insulators, HSE06 was 0.73 eV off on average (36% of their size), mostly too low. That missed our marks, but beat predicting no change between like cases. HSE06's isotropic hyperfine couplings were a median of 22% from 9 measured ones. That missed our marks, but beat predicting no change between like cases. For SiO₂ on the polar faces of GaN, the HSE06 barrier for holes from GaN into amorphous SiO₂, at its (0001) face, is 1.16 eV (53%) under the median of 4 laboratories' measurements, which span 1.4 eV. For SiO₂ on the polar faces of GaN, the HSE06 barrier for holes from GaN into amorphous SiO₂, at its (000-1) face, is 1.60 eV (60%) under the median of 2 laboratories' measurements, which span 1.1 eV. For SiO₂ on the polar faces of GaN, the HSE06 barrier for electrons from GaN into amorphous SiO₂, at its (0001) face, is 0.31 eV (11%) over one laboratory's measurement. For SiO₂ on the polar faces of GaN, the HSE06 barrier for electrons from GaN into amorphous SiO₂, at its (000-1) face, is 1.10 eV (52%) over one laboratory's measurement."], "members": [{"member": "a dangling bond on N, backed by three Ga, at H173, 1.1 Å into the GaN from interface 2, the N face, (000-1), of GaN under SiO₂", "HSE06": -1.53, "HISS": -1.56, "r²SCAN": -1.36}, {"member": "a dangling bond on N, backed by three Ga, at H174, 1.0 Å into the GaN from interface 2, the N face, (000-1), of GaN under SiO₂", "note": "With the passivant: In HSE06's charge +2 every held start rebonded, so that the defect left the site at which it was made, or spread into the glass. A level to a charge that stayed includes that rearrangement, which needn't be undone when the carrier returns.", "HSE06": -1.61, "HISS": -1.68, "r²SCAN": -1.41}, {"member": "a dangling bond on N, backed by three Ga, at H176, 1.1 Å into the GaN from interface 2, the N face, (000-1), of GaN under SiO₂", "note": "With the passivant: In HSE06's charge +2 every held start rebonded, so that the defect left the site at which it was made, or spread into the glass. A level to a charge that stayed includes that rearrangement, which needn't be undone when the carrier returns. ", "HSE06": -0.96, "HISS": -0.97, "r²SCAN": -0.77}], "agreement": {"margin": 0.05, "all methods": {"on_each_member's_sign": {"agree": 3, "disagree": 0}, "on_each_pair's_order": {"agree": 2, "disagree": 0, "too_close_to_tell": 1}}, "HISS against HSE06": {"on_each_member's_sign": {"agree": 3, "disagree": 0}, "on_each_pair's_order": {"agree": 3, "disagree": 0}, "mean_difference": -0.0367, "mean_absolute_difference_as_percent_of_the_mean_size": 2.7, "mean_absolute_difference_in_changes_between_members_as_percent_of_their_mean_size": 9.2}, "r²SCAN against HSE06": {"on_each_member's_sign": {"agree": 3, "disagree": 0}, "on_each_pair's_order": {"agree": 2, "disagree": 0, "too_close_to_tell": 1}, "mean_difference": 0.187, "mean_absolute_difference_as_percent_of_the_mean_size": 13.7, "mean_absolute_difference_in_changes_between_members_as_percent_of_their_mean_size": 4.6}}}]}